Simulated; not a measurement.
{"title": "A matched pair for the selective deposition of ZrO₂: Zr(NMe₂)₄, with no inhibitor, on Cu(111) and on Al₂O₃", "precursor": "Zr(NMe₂)₄ [tetrakis(dimethylamido)zirconium]", "series": ["Selective deposition: each precursor, with no inhibitor, on two surfaces. The first is bare Cu(111), and the second is amorphous Al₂O₃ with 7.2 OH per nm²", "Selective deposition: Zr(NMe₂)₄ [tetrakis(dimethylamido)zirconium], with no inhibitor, on two surfaces. The first is bare Cu(111), and the second is each member in turn"], "method": "Plane-wave PAW DFT, on periodic slabs. Learned potentials quenched any glass and proposed the poses and paths, and r²SCAN+rVV10 refined the lowest, so it gives the structures, bond lengths and charges. The other functionals' energies are single points on those structures, with hybrids only where the slab has a gap. A lower pose or path may exist, and only a few sorts of first reaction were searched.", "known_errors": "Such calculations failed our test of whether they predict a measured selectivity. A kinetic rule, which we fixed beforehand, turned their energies into a call of growth on one surface, on the other, or with no selectivity. It was right for 22 of 50 published cases (44%), where always saying “no selectivity” is right for 25. Of the 25 selective cases it got 6 and had 3 backwards, and it called 9 of the other 25 selective. Where all the functionals agreed it was right for 19 of 38. On 24 further cases it got 11, as does that same guess. This tests the slabs, the energies and that rule together, and says nothing of any one energy's accuracy. The simpler comparisons of rates that are given here weren't tested themselves, and neither they nor the methods' agreement should be read as a forecast of whether or where a film grows. Each surface is one small, ideal patch, which is taken to stay as it is. A rate is that of the most reactive site that was found, however scarce, so a face with few such sites can seem as reactive as one with many. Steps, grain boundaries, dirt, later reactions, the precursor's decomposition in the gas and the growth of nuclei are left out, so a ratio of first steps' rates isn't a film's selectivity. This method's transition states missed our check against measurements: r²SCAN+rVV10 put 18 of 19, mostly of small molecules on silicon and metals, lower against the gas than experiments do, and was off by 0.38 eV on average (76% of their mean size, or 3.7 decades in a rate at 250 °C), and rev-vdW-DF2 by 0.30 eV (59%). A second check judged r²SCAN+rVV10's mean errors by pass marks that we fixed beforehand. Its measurements are mostly of small molecules, and its desorptions mostly of weakly bound ones, near 200 K. The 55 free-energy barriers to desorption from metals were 22% off, mostly too high, which passes, but is no better than guessing one value for all (rev-vdW-DF2 was 30% off, mostly too low, and misses). Without Au and Ag r²SCAN+rVV10's error is 32%, which would miss. The 31 on bare oxides and graphite were 18% off, which passes (rev-vdW-DF2 was 29% off, and misses). The 20 prefactors of desorption were 1.5 decades off, mostly too high, which only just passes, but is no better than guessing one value for all. The 16 free-energy barriers to a first reaction on metals were 26% off, mostly too low, which misses (rev-vdW-DF2 was 26% off, mostly too low, and misses). The 14 free-energy barriers to a layer's decomposition on metals were 51% off, mostly too high, which misses, and is no better than guessing one value for all (rev-vdW-DF2 was 50% off, and misses). The worst was four times too high, in a perfect layer that left its fragments no free site, and 3 more layers gave no value. The 10 chances that a precursor reacts at a collision were 4.2 decades off, too high in 8, which misses, and is no better than guessing one value for all (rev-vdW-DF2 was 4.0 decades off, too high in 8, and misses). About half of those references are our estimates from the dose that saturates a face, whereas the calculation is for its best site. The 12 chances that H₂ or CH₄ reacts at a collision with a metal were 1.6 decades off, too high in 12, which passes (rev-vdW-DF2 was 1.0 decades off, too high in 10, and passes). The 43 full layers' densities were 27% off, which misses. On metals the outcome was right for 42 of 43 molecules that react on heating, and 18 of 27 that leave whole, which misses. Another 5 of its slowest cases hadn't ended. No rate was checked for a precursor of Mo, Ru or Hf, on a native oxide, or for any precursor on a layer. The Al₂O₃ slab isn't in its lowest form. The values here count from the slab as it was prepared, unless they say otherwise.", "definitions": "Energies are electronic ones, in eV, with no zero-point term. A binding energy, a top and a reaction energy count from the surface and the molecule apart, and are negative where they lie lower. A reaction's top is its highest saddle, or what stands in for one, and its products may lie higher still. Its barrier is that top above the whole molecule's bound state, as it's given. No barrier was searched between that state and the gas or a path's start, so the desorption barrier is taken as the binding's size. A reaction's values are those of the site where its path was followed, and its product may lie lower at another. A table of the fastest reaction's rates takes each method's own fastest at each temperature. A star marks what is bound to the surface, and ·H a molecule or ligand that has taken up a hydrogen.", "rates": {"about": "Rates are by transition-state theory, from each named method's energies on r²SCAN+rVV10's structures, with a value for each temperature. The spread is the range of the methods' logarithms. rev-vdW-DF2 and optB88-vdW are close kin, so their agreement shows little. Gases are ideal, with their translation, rigid rotation, symmetry number and spin. Calculated vibrations are r²SCAN+rVV10's harmonic ones, of the whole molecule and of the surface's light atoms that it engages. A small imaginary one counts as real, and any under 50 cm⁻¹ is raised to that. Estimated vibrations come from a rule of ours, which turns a gas's rigid motions into soft vibrations and is fitted to calculated ones, so their prefactors are only typical ones. On 919 calculated states, most of them outside that fit, it misses the free energy's thermal part by 12% on average (about 13-fold in a rate at 280 °C), and by far more with bulky ligands, so it's shifted to match a like calculated state where there is one. Every site is taken to cover 0.2 nm², to match the calculated one, to ignore its neighbours and to trap each molecule that strikes it while it's empty. Desorption follows from that by detailed balance. “At once” marks a constant over kT/h, about 10¹³ s⁻¹, where this theory fails and no spread is given. A reaction's rate is how fast an unreacted site is converted for good, if that were its only reaction. A product can fall back until its by-product leaves, or until a further step uses it up, which is assumed to take a second. Only the time that a site spends unreacted is counted, so a rate can exceed that step's. An H atom that splits off an arriving molecule on a metal is assumed not to return. The rate includes the wait for a molecule, so it can't exceed the collisions, and methods that all reach that limit may still differ on the barrier. Tunnelling, other conformers and a weakly bound molecule's free gliding are left out, so the spread isn't the whole error. These are single steps on an ideal face, and not rates of growth.", "celsius": [150, 250, 350], "pressures_Pa": {"precursor": 10}}, "surfaces": {"Cu(111)": {"is": "bare Cu(111)", "work_function_eV": {"r²SCAN+rVV10": 4.93}}, "Al₂O₃": {"is": "amorphous Al₂O₃ with 7.2 OH per nm²", "note": "This is one patch of 1.1 nm² of one glass, whose sites differ from each other and from other patches'.", "slab's_band_edges_from_the_vacuum_eV": {"r²SCAN+rVV10": {"highest_filled": -6.72, "lowest_empty": -2.14}, "HSE06-D3(BJ)": {"highest_filled": -7.6, "lowest_empty": -1.92}}}}, "precursor_on_the_clean_surfaces": {"Cu(111)": {"cell": "0.88 nm², 64 atoms before the gas, 4×4 k-points and 510 eV", "doubts": ["Some of these results are doubtful; see the notes after them."], "whole_molecule": {"held_by": "2 bonds between its N and the face's Cu and 4 bonds between its Zr and the face's Cu", "shortest_distances_Å": {"its N to the face's Cu": 2.04, "its Zr to the face's Cu": 2.91}, "its_most_stretched_bond": "Zr–N, by 12%", "bader_charge_of_the_bound_molecule_e": 0.05, "binding_energy_eV": {"r²SCAN+rVV10": -2.07, "rev-vdW-DF2": -1.43, "optB88-vdW": -1.67, "spread": "0.64 eV (31%)"}, "vibrations": "calculated", "desorption": {"log10_prefactor_per_second_at_250_C": 22.5, "log10_rate_constant_per_second": {"r²SCAN+rVV10": [-1.3, 3.3, 6.3], "rev-vdW-DF2": [6.3, 9.4, 11.5], "optB88-vdW": [3.4, 7.1, 9.6], "spread": [7.6, 6.1, 5.2]}}}, "fastest_reaction_by_r²SCAN+rVV10_at_250_C": {"equation": "Zr(NMe₂)₄ → C₈H₂₃N₄Zr* + H*, by C–H scission", "doubts": ["Some of these results are doubtful; see the notes after them."], "sort": "scission of one of its C–H bonds", "lengths_at_its_top_Å": {"C–H, parting": 1.68}, "bader_charge_of_the_gas's_atoms_at_its_end_e": 0.09, "barrier_eV": {"r²SCAN+rVV10": 0.86, "rev-vdW-DF2": 0.75, "optB88-vdW": 0.82, "spread": "0.11 eV (13%)"}, "reaction_energy_eV": {"r²SCAN+rVV10": -1.49, "rev-vdW-DF2": -0.93, "optB88-vdW": -1.11, "spread": "0.56 eV (38%)"}, "vibrations": "calculated and estimated", "log10_prefactor_per_second_at_250_C": 14.3, "notes_on_the_results": {"doubts": ["By r²SCAN+rVV10 at 250 °C its H could return within a second, so its rate holds only if that H is carried off.", "On its path the molecule comes near its periodic image, so the values include that contact.", "Its reaction energy is that of a lower form of the product, to which no way was calculated."]}}, "log10_rate_of_the_fastest_reaction_per_site_per_second": {"r²SCAN+rVV10": [4.2, 4.1, 4.1], "rev-vdW-DF2": [4.1, 3.0, 1.9], "optB88-vdW": [4.2, 4.1, 3.3], "spread": [0.1, 1.1, 2.2]}, "other_reactions": [{"equation": "Zr(NMe₂)₄ → Zr(NMe₂)₃* + NMe₂*", "doubts": ["Some of these results are doubtful; see the notes after them."], "r²SCAN+rVV10": {"reaction_energy_eV": -1.8}, "notes_on_the_results": {"doubts": ["At 250 °C its product mostly falls back.", "On its path the molecule comes near its periodic image, so the values include that contact.", "Its reaction energy is that of a lower form of the product, to which no way was calculated."]}}], "notes_on_the_results": {"doubts": ["The bound molecule comes within 2.7 Å of its periodic image, so its energy includes that contact."]}}, "Al₂O₃": {"cell": "1.11 nm², 111 atoms before the gas, 1×1 k-points and 540 eV", "doubts": ["Some of these results are doubtful; see the notes after them."], "whole_molecule": {"held_by": "1 bond between its N and the face's Al and 1 bond between its Zr and the face's O", "shortest_distances_Å": {"its N to the face's Al": 1.92, "its Zr to the face's O": 2.38}, "its_most_stretched_bond": "Zr–N, by 18%", "bader_charge_of_the_bound_molecule_e": -0.01, "binding_energy_eV": {"r²SCAN+rVV10": -2.23, "rev-vdW-DF2": -1.84, "optB88-vdW": -2.25, "HSE06-D3(BJ)": -2.18, "ωB97M-V": -2.41, "spread": "0.57 eV (26%)"}, "vibrations": "calculated", "desorption": {"log10_prefactor_per_second_at_250_C": 23.9, "log10_rate_constant_per_second": {"r²SCAN+rVV10": [-0.5, 4.2, 7.3], "rev-vdW-DF2": [4.1, 7.9, 10.4], "optB88-vdW": [-0.8, 3.9, 7.1], "HSE06-D3(BJ)": [0.0, 4.6, 7.7], "ωB97M-V": [-2.7, 2.4, 5.8], "spread": [6.8, 5.5, 4.6]}}}, "fastest_reaction_by_r²SCAN+rVV10_at_250_C": {"equation": "O–H* + Zr(NMe₂)₄ → O–Zr(NMe₂)₃* + HNMe₂", "doubts": ["Some of these results are doubtful; see the notes after them."], "sort": "exchange of its NMe₂ with the face's O–H", "lengths_at_its_top_Å": {"O–H, parting": 1.12, "H–N, forming": 1.41, "Zr–O, forming": 2.76}, "barrier_eV": {"r²SCAN+rVV10": 0.18, "rev-vdW-DF2": 0.16, "optB88-vdW": 0.21, "HSE06-D3(BJ)": 0.24, "ωB97M-V": 0.34, "spread": "0.18 eV (100%)"}, "reaction_energy_with_the_by_product_in_the_gas_eV": {"r²SCAN+rVV10": -2.6, "rev-vdW-DF2": -2.32, "optB88-vdW": -2.59, "HSE06-D3(BJ)": -2.66, "ωB97M-V": -2.72, "spread": "0.40 eV (15%)"}, "desorption_barrier_of_the_by_product_eV": {"r²SCAN+rVV10": 0.37, "rev-vdW-DF2": 0.24, "optB88-vdW": 0.39, "HSE06-D3(BJ)": 0.23, "ωB97M-V": 0.44, "spread": "0.21 eV (57%)"}, "vibrations": "calculated", "log10_prefactor_per_second_at_250_C": 11.7, "notes_on_the_results": {"doubts": ["On its path the molecule comes near its periodic image, so the values include that contact."]}}, "log10_rate_of_the_fastest_reaction_per_site_per_second": {"r²SCAN+rVV10": [4.2, 4.1, 4.1], "rev-vdW-DF2": [4.2, 4.1, 4.0], "optB88-vdW": [4.2, 4.1, 4.1], "HSE06-D3(BJ)": [4.2, 4.1, 4.1], "ωB97M-V": [4.2, 4.1, 4.1], "spread": [0.0, 0.0, 0.1]}, "other_reactions": [{"equation": "Zr(NMe₂)₄ → Zr(NMe₂)₃* + NMe₂*", "doubts": ["Some of these results are doubtful; see the notes after them."], "r²SCAN+rVV10": {"reaction_energy_eV": -1.42}, "notes_on_the_results": {"doubts": ["At 250 °C its product mostly falls back.", "Its saddle is very loose, or another motion's.", "On its path the molecule comes near its periodic image, so the values include that contact.", "Its reaction energy is that of a lower form of the product, to which no way was calculated."]}}], "notes_on_the_results": {"doubts": ["The bound molecule comes within 2.8 Å of its periodic image, so its energy includes that contact.", "One of the face's protons moved to, or well towards, another atom under the bound molecule. The binding includes that, and no barrier to it was searched for."]}}}, "comparison": {"about": "These are calculated steps on ideal slabs, and no forecast of whether or where a film grows, even where the methods agree. A rule that we built on such steps called 22 of 50 published cases of selective deposition rightly (44%), where always saying “no selectivity” gets 25. What follows comes from the same states as the rates above. The precursor's uptake is how often an empty site gains it for at least a second. Where the bound molecule stays that long, every collision is assumed to count, less any that a calculated saddle before that state turns back. Otherwise it's the collisions times the chance of its likeliest reaction that leaves its central atom there. It has a range where a product can fall back or carry that atom off, or where the whole molecule, if it ignored its neighbours, would fill most sites but leaves within a second, as the further step that uses that state up takes a second or no time. Where r²SCAN+rVV10 has a by-product leave within that second, its calculated exit is the further step, and gives no range.", "log10_of_the_precursor's_uptake_on_Cu(111)_over_that_on_Al₂O₃": {"r²SCAN+rVV10": [0.0, 0.0, 0.0], "rev-vdW-DF2": [-0.1, -1.1, -2.2], "optB88-vdW": [0.0, -0.1, -0.9], "spread": [0.1, 1.1, 2.2]}, "at_250_C": "By r²SCAN+rVV10, on Cu(111) the precursor is taken up by reacting (Zr(NMe₂)₄ → C₈H₂₃N₄Zr* + H*, by C–H scission), at about 10^4 s⁻¹. On Cu(111) that holds only if the H that it loses doesn't return. On Al₂O₃ the precursor is taken up by reacting (O–H* + Zr(NMe₂)₄ → O–Zr(NMe₂)₃* + HNMe₂), at about 10^4 s⁻¹. Its calculated uptake is within tenfold on the two by r²SCAN+rVV10 and optB88-vdW, but at least tenfold faster on Al₂O₃ by rev-vdW-DF2. It's over 1 s⁻¹ on both by all 3 methods."}, "run_times": {"about": "Measured hours of all the calculations that this pair draws on, most of which other records share. A card is a GPU.", "programs": ["dft", "dft", "PET-MAD-S 1.6.0", "simple-dftd3 1.7"], "r²SCAN+rVV10": {"core_hours": 564.06}, "rev-vdW-DF2": {"core_hours": 28.59}, "optB88-vdW": {"core_hours": 48.1}, "HSE06-D3(BJ)": {"core_hours": 10.45, "card_hours": 0.01}, "ωB97M-V": {"core_hours": 67.7, "card_hours": 0.01}, "searches, and other runs": {"core_hours": 262.27, "card_hours": 0.12}}}